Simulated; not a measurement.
{"formula": "Li2VSiO5", "space_group": "P4/nmm", "property": "magnetic ground state among collinear orders", "method": {"name": "r²SCAN+U (U = 1 eV on V)", "program": "dft", "known_error": "On oxides and halides with a U in our tests, it told rightly whether a magnet has a net moment or is an antiferromagnet in 158 of 184, missed measured ordered moments by 0.3 μB on average, and gave an order to 10 of 11 that really have none. Its competing phases and elements may have used one too. Put on one zero, their energies agreed within 0.13 meV per atom in nine of ten, but about one magnetic run in fifty ended in another state."}, "notes": ["The moments are spins alone, and a site's is that within a sphere whose radius is about 0.4 of its atom's shortest bond.", "A label such as O1 counts that element's sites, in the structure's order.", "A U can give moments to a compound with one d electron that really has none, as it does the metal SrVO₃, and VO₂, whose ions really pair."], "caution": "Some of these results are doubtful; see the notes after them.", "structure": {"origin_choice": 2, "cell": {"a": 6.339, "c": 4.455}, "sites": [["Li", "4d", 0, 0, 0], ["V", "2c", 0.25, 0.25, 0.4164], ["Si", "2b", 0.75, 0.25, 0.5], ["O", "2c", 0.25, 0.25, 0.784], ["O", "8i", 0.25, 0.5438, 0.2814]], "relaxed_in": "r²SCAN+U (U = 1 eV on V)", "starting_structure": "a measured one from the Crystallography Open Database"}, "values": {"magnetic_order": "antiferromagnetic", "kind_of_order_is_decided_in_this_method": true, "net_moment_μB_per_formula_unit": 0.0, "site_moments_μB": {"V": [0.71, -0.71], "O1": [0.09, -0.09]}, "list_of_orders": [{"order": "the ground state's order (spins opposed in none of the V–V pairs at 4.46 Å, half at 4.54 Å and all at 6.34 Å)", "energy_meV_per_magnetic_atom": -0.7}, {"order": "spins opposed in all of the V–V pairs at 4.46 Å, half at 4.54 Å and all at 6.34 Å", "energy_meV_per_magnetic_atom": -0.7}, {"order": "spins opposed in none of the V–V pairs at 4.46 Å, half at 4.54 Å and half at 6.34 Å", "energy_meV_per_magnetic_atom": -0.3}, {"order": "spins opposed in all of the V–V pairs at 4.46 Å, half at 4.54 Å and half at 6.34 Å", "energy_meV_per_magnetic_atom": -0.3}, {"order": "parallel spins", "energy_meV_per_magnetic_atom": 0}]}, "measured": ["The measured magnetic order is antiferromagnetic, in collinear stripes within each layer, by nuclear magnetic resonance, on single crystals and powders, at low temperature (Melzi et al., arXiv:cond-mat/0101066, 2001).", "The measured ordered moment of its V atoms is 0.63 μB, at 1.44 K, by neutron diffraction, on a powder (from the paper “Direct determination of the magnetic ground state in the square lattice S=1/2 antiferromagnet Li₂VOSiO₄”).", "A real order can be non-collinear, or repeat over a longer distance than any of the few arrangements that are calculated.", "An ordered moment that is measured by neutrons includes the orbital part, and in an antiferromagnet is lowered by zero-point fluctuations of the spins, while a calculated one is the spin within a sphere."], "ground_state": {"method": "r²SCAN+U", "program": "dft", "energy_above_hull_meV_per_atom": 0}, "notes_on_the_results": {"notes": ["By their coarse meshes of k-points, the list's energies can be several meV off.", "The lowest orders that were compared lie within 1 meV per magnetic atom of each other, so in this method the crystal would order only below about 10 K, if at all, unless other pairs of spins couple more strongly.", "Spins are parallel out to 4.46 Å, and opposed in half of the V–V pairs at 4.54 Å and in half at 5.82 Å. The spins form alternating (110) layers, 4.5 Å apart.", "This is the lowest state found from nine collinear starts. The list's distances and energies, per V, are from rougher runs with fewer k-points, on the structure relaxed from parallel spins. With the full k-points, and relaxed only where that promised a gain, this state lies 0.7 meV per V below parallel spins. Relaxing this order promised next to no gain, so its structure is the one to which the parallel start relaxed. The list leaves out further states, from +0.1 up.", "The electrons with a U may settle in several states, and this is the lowest that a search found in this cell."]}}